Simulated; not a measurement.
{"series": "Permittivity and gap: rutile TiO₂ with 1 Gd for Ti in 16 formula units, made neutral, in the lowest arrangement found, stress-free", "what_changes": "what makes it neutral", "about": "These values are gathered from the members' own records, and the series may have further members that aren't given here. A pair of members is compared in the methods that have both. The methods disagree on it if two put it in opposite orders, each by more than any stated margin, and it's otherwise too close to tell if one is within that margin. Signs are counted likewise. A percentage is null where the mean size is within the margin. Agreement between methods doesn't show that they're right.", "quantities": [{"quantity": "1000 over the mean static permittivity", "methods_and_checks": ["DFT in VASP at 0 K, in small ordered cells, from structures that the learned potential PET-MAD proposed. Each functional has its own relaxations. A ferroelectric cell's permittivity is that of one frozen domain. So a dopant or strain that makes it more polar can lower it here, and yet raise it at room temperature, by bringing the Curie point nearer. No such permittivity has a check against measurements. Of the checks against measurements that bear on such cells, r²SCAN+rVV10 passed 1 and missed 3, as the members' records say. It missed the check of changes with doping and alloying. A doped cell is one arrangement in one shape of cell, either of which can decide the sign of a change. Undoped rutile TiO₂ is much too soft here. Its permittivity in r²SCAN+rVV10 is about 270 along a and 440 along c, against a measured 90 and 167 at room temperature, and 115 and 251 at 4 K (Samara and Peercy). So it probably turns polar too readily with strain or dopants. In PBEsol even the stress-free crystal distorts, by its vibration at (½, ½, ¼), which the real one doesn't."], "members": [{"member": "1 F for O", "note": "By formal charges, its ions' shifts give a polarisation in µC/cm² of 8.6 in r²SCAN+rVV10, 9.5 in PBEsol and 7.7 in the LDA. Its own record lists a doubt.", "r²SCAN+rVV10": 6.8, "PBEsol": 5.5, "LDA": 6.8}, {"member": "1 Ta for Ti", "note": "By formal charges, its ions' shifts give a polarisation in µC/cm² of 9.7 in r²SCAN+rVV10, 14.3 in PBEsol and 6.6 in the LDA. Its own record lists a doubt.", "r²SCAN+rVV10": 3.5, "PBEsol": 4.5, "LDA": 1.8}, {"member": "1 interstitial H", "note": "By formal charges, its ions' shifts give a polarisation in µC/cm² of 8.9 in r²SCAN+rVV10, 11.2 in PBEsol and 8.7 in the LDA. Its own record lists a doubt.", "r²SCAN+rVV10": 5.8, "PBEsol": 5.1, "LDA": 6.4}], "agreement": {"margin": 0.3, "all methods": {"on_each_member's_sign": {"agree": 3, "disagree": 0}, "on_each_pair's_order": {"agree": 3, "disagree": 0}}, "PBEsol against r²SCAN+rVV10": {"on_each_member's_sign": {"agree": 3, "disagree": 0}, "on_each_pair's_order": {"agree": 3, "disagree": 0}, "mean_difference": -0.333, "mean_absolute_difference_as_percent_of_the_mean_size": 18.6, "mean_absolute_difference_in_changes_between_members_as_percent_of_their_mean_size": 69.7}, "LDA against r²SCAN+rVV10": {"on_each_member's_sign": {"agree": 3, "disagree": 0}, "on_each_pair's_order": {"agree": 3, "disagree": 0}, "mean_difference": -0.367, "mean_absolute_difference_as_percent_of_the_mean_size": 14.3, "mean_absolute_difference_in_changes_between_members_as_percent_of_their_mean_size": 69.7}}}, {"quantity": "the permittivity between fields of ±1 MV/cm along the most polarisable axis", "methods_and_checks": ["DFT in VASP at 0 K, in small ordered cells, from structures that the learned potential PET-MAD proposed. Each functional has its own relaxations. Of the checks against measurements that bear on such cells, r²SCAN+rVV10 passed none and missed 1, as the members' records say. A doped cell is one arrangement in one shape of cell, either of which can decide the sign of a change."], "members": [{"member": "1 F for O", "note": "Its own record lists a doubt.", "r²SCAN+rVV10": 205.0, "PBEsol": 252.0, "LDA": 218.0}, {"member": "1 Ta for Ti", "note": "Its own record lists a doubt.", "r²SCAN+rVV10": 223.0, "PBEsol": 261.0, "LDA": 177.0}, {"member": "1 interstitial H", "note": "The field switches it in every functional. Its own record lists a doubt.", "r²SCAN+rVV10": 260.0, "PBEsol": 323.0, "LDA": 222.0}], "agreement": {"margin": 6.7, "all methods": {"on_each_member's_sign": {"agree": 3, "disagree": 0}, "on_each_pair's_order": {"agree": 1, "disagree": 1, "too_close_to_tell": 1}}, "PBEsol against r²SCAN+rVV10": {"on_each_member's_sign": {"agree": 3, "disagree": 0}, "on_each_pair's_order": {"agree": 3, "disagree": 0}, "mean_difference": 49.3, "mean_absolute_difference_as_percent_of_the_mean_size": 21.5, "mean_absolute_difference_in_changes_between_members_as_percent_of_their_mean_size": 45.5}, "LDA against r²SCAN+rVV10": {"on_each_member's_sign": {"agree": 3, "disagree": 0}, "on_each_pair's_order": {"agree": 1, "disagree": 1, "too_close_to_tell": 1}, "mean_difference": -23.7, "mean_absolute_difference_as_percent_of_the_mean_size": 14.1, "mean_absolute_difference_in_changes_between_members_as_percent_of_their_mean_size": 107.3}}}, {"quantity": "the gap, in eV", "methods_and_checks": ["DFT in VASP at 0 K, in small ordered cells, from structures that the learned potential PET-MAD proposed. Each functional has its own relaxations, but for the hybrids and any G₀W₀, which are on the r²SCAN+rVV10 structures. Of the checks against measurements that bear on such cells, HSE06 passed 1 and missed none, as the members' records say. A doped cell is one arrangement in one shape of cell, either of which can decide the sign of a change."], "members": [{"member": "1 F for O", "note": "Its own record lists a doubt.", "r²SCAN+rVV10": 2.31, "PBEsol": 1.96, "LDA": 1.89, "HSE06": 3.49, "dielectric-dependent hybrid": 3.22}, {"member": "1 Ta for Ti", "note": "Its own record lists a doubt.", "r²SCAN+rVV10": 2.21, "PBEsol": 1.9, "LDA": 1.8, "HSE06": 3.39, "dielectric-dependent hybrid": 3.08}, {"member": "1 interstitial H", "note": "Its own record lists a doubt.", "r²SCAN+rVV10": 2.31, "PBEsol": 1.98, "LDA": 1.94, "HSE06": 3.5, "dielectric-dependent hybrid": 3.2}], "agreement": {"margin": 0.02, "all methods": {"on_each_member's_sign": {"agree": 3, "disagree": 0}, "on_each_pair's_order": {"agree": 2, "disagree": 0, "too_close_to_tell": 1}}, "PBEsol against r²SCAN+rVV10": {"on_each_member's_sign": {"agree": 3, "disagree": 0}, "on_each_pair's_order": {"agree": 2, "disagree": 0, "too_close_to_tell": 1}, "mean_difference": -0.33, "mean_absolute_difference_as_percent_of_the_mean_size": 14.5, "mean_absolute_difference_in_changes_between_members_as_percent_of_their_mean_size": 40.0}, "LDA against r²SCAN+rVV10": {"on_each_member's_sign": {"agree": 3, "disagree": 0}, "on_each_pair's_order": {"agree": 2, "disagree": 0, "too_close_to_tell": 1}, "mean_difference": -0.4, "mean_absolute_difference_as_percent_of_the_mean_size": 17.6, "mean_absolute_difference_in_changes_between_members_as_percent_of_their_mean_size": 50.0}, "HSE06 against r²SCAN+rVV10": {"on_each_member's_sign": {"agree": 3, "disagree": 0}, "on_each_pair's_order": {"agree": 2, "disagree": 0, "too_close_to_tell": 1}, "mean_difference": 1.18, "mean_absolute_difference_as_percent_of_the_mean_size": 52.0, "mean_absolute_difference_in_changes_between_members_as_percent_of_their_mean_size": 10.0}, "dielectric-dependent hybrid against r²SCAN+rVV10": {"on_each_member's_sign": {"agree": 3, "disagree": 0}, "on_each_pair's_order": {"agree": 2, "disagree": 0, "too_close_to_tell": 1}, "mean_difference": 0.89, "mean_absolute_difference_as_percent_of_the_mean_size": 39.1, "mean_absolute_difference_in_changes_between_members_as_percent_of_their_mean_size": 40.0}}}]}